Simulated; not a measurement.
{"formula": "Ag2CdO4", "space_group": "I4_1/a", "property": "refractive index and optical absorption", "method": {"name": "r²SCAN by independent particles, moved to HSE06's gap, without excitons, local fields, phonons or spin–orbit coupling", "program": "dft", "known_error": "In our tests on 54 crystals with direct gaps over 1.2 eV, it missed the refractive index measured below the gap by 3% on average, while Abbe numbers were about a quarter too high, and absorption near the edge was often only half the measured."}, "notes": ["The onsets share the error of HSE06's gap. In our one test on a compound with trivalent Cu, Ag or Au, the mixed-valent AgO, HSE06's gap was a few tenths of an eV narrower than the measured one, though it often overstates other metals' gaps between d levels.", "The remaining notes are on the crystal's structure and ground state.", "The gap of an oxide of Zn, Cd, In or tetravalent Sn in r²SCAN is often half the real one."], "values": {"refractive_index_at_long_wavelengths": 2.78, "electronic_permittivity": 7.73, "refractive_index_at_589_nm": 3.21, "refractive_index_at_589_nm_by_polarisation": {"across c": 3.07, "along c": 3.47}, "birefringence_at_long_wavelengths": 0.368, "birefringence_at_589_nm": 0.399, "abbe_number": null, "onset_of_direct_absorption_at_1_per_μm_eV": 2.19, "onset_above_band_gap_eV": 0.03, "onset_of_direct_absorption_at_10_per_μm_eV": 2.98, "direct_absorption_at_589_nm_per_μm": 0, "efficiency_of_an_ideal_solar_cell_0.5_μm_thick_by_direct_absorption_percent": 18.4}, "structure": {"origin_choice": 2, "cell": {"a": 5.874, "c": 10.032}, "sites": [["Ag", "8c", 0, 0, 0], ["Cd", "4b", 0, 0.25, 0.625], ["O", "16f", 0.1541, 0.0503, 0.8245]], "relaxed_in": "r²SCAN", "starting_structure": "a guess, made by putting other elements into another crystal's structure, and relaxing or resizing it with learned potentials"}, "ground_state": {"method": "r²SCAN", "program": "dft", "energy_above_hull_meV_per_atom": 0, "magnetic_order": "none"}, "notes_on_the_results": {"notes": ["Every transition is moved up by 1.03 eV, which makes the least direct gap 2.16 eV, as in HSE06. That is also its band gap, to within 0.02 eV.", "The transition across r²SCAN's least direct gap, at Γ, is forbidden or nearly so: its Kane energy 2|p|²/m is under 0.01 eV. The first transition at that point whose mean Kane energy is 1 eV or more lies 2.43 eV higher.", "The polarisations' onsets lie close together: their spread, from where one reaches 1 per μm to where all do, is 0.06 eV.", "Up to 9 eV, the mean ε₂, smoothed, has peaks of 21 at 3.9 eV and 4.5 at 8.8 eV.", "The mean index rises by 0.2965 from 656 to 486 nm, for an Abbe number of 7.5, which doesn't count, since the crystal absorbs at or near those wavelengths.", "Sunlight (AM1.5G) offers 11.5 mA/cm² above the band gap of 2.15 eV, of which a film 500 nm thick on a mirror, with no reflection at its front, absorbs 10.8. With only the radiative loss of a perfect absorber with that gap, a film's efficiency would be 18.4%.", "In hindsight, the test on AgO probably shows no error of HSE06's."]}, "run_times": {"this_property": ["HSE06 single point with band energies (14 atoms, 5×5×5 k-mesh, bands at 2 k-points): 68 s on 16 vCPUs (AMD EPYC).", "r²SCAN single point with independent-particle optics, 2 runs (14 atoms, 5×5×5 k-mesh): 8 s (1 k-point for the optics, 19 empty bands) and 1.7 min (40 empty bands) on 4 vCPUs (AMD EPYC).", "Together these used 25 vCPU-minutes."]}}